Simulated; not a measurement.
{"formula": "LiZnRhF6", "space_group": "P4_2nm", "property": "effective masses", "method": {"name": "r²SCAN without spin–orbit coupling or phonons, as the bare bands' conductivity masses, averaged over each edge's carriers at 300 K", "program": "The DFT code and BoltzTraP2 26.3.1"}, "notes": ["A carrier's mass is the harmonic mean over directions.", "The distance to the next band is the least at one k-point, among the states within 0.1 eV of the edge.", "Values are capped at 50 mₑ. A heavier mass is only rough, and the interpolation's noise can make it far too light.", "The remaining notes are on the crystal's structure and ground state.", "In our tests on compounds of Rh, Ir, Pd, Pt or Au with oxygen or a halogen, the gap in r²SCAN was typically 30 to 50% narrower than HSE06's, which may itself be too wide."], "caution": "Some of these results are doubtful; see the notes after them.", "values": {"electron_mass_mₑ": 2.6, "electron_masses_by_direction_mₑ": {"in the ab plane": 1.8, "along c": 14}, "electron_density_of_states_mass_mₑ": 3.0, "effective_density_of_conduction_states_at_300_K_per_cm3": 1.3e+20, "conduction_bottom_at": "A", "distance_to_the_next_conduction_band_eV": 0.0, "hole_mass_mₑ": 28, "hole_masses_by_direction_mₑ": {"in the ab plane": 21, "along c": "over 50"}, "hole_density_of_states_mass_mₑ": 28, "effective_density_of_valence_states_at_300_K_per_cm3": 3.6e+21, "valence_top_at": "Γ", "distance_to_the_next_valence_band_eV": 0.0}, "structure": {"cell": {"a": 4.661, "c": 9.249}, "sites": [["Li", "2a", 0, 0, 0], ["Zn", "2a", 0, 0, 0.3302], ["Rh", "2a", 0, 0, 0.6661], ["F", "4c", 0.1945, 0.1945, 0.5022], ["F", "4c", 0.1944, 0.1944, 0.8304], ["F", "4c", 0.1991, 0.1991, 0.1648]], "relaxed_in": "r²SCAN", "starting_structure": "a calculated one from the Materials Project"}, "ground_state": {"method": "r²SCAN", "program": "dft", "energy_above_hull_meV_per_atom": 0, "magnetic_order": "none"}, "notes_on_the_results": {"notes": ["Holes, whose edge lies at Γ: 21.4 mₑ in the ab plane and 72 along c, with a harmonic mean of 28.0. Their density-of-states mass, with all bands and valleys, is 27.5 mₑ. At the edge's own wavevector, the next band lies 0.02 eV lower. Among the states within 0.1 eV of the edge, that vertical distance falls to zero.", "HSE06 puts the valence top at Z, so the holes' masses may differ from these.", "The gap of these bands, 2.41 eV, is well under HSE06's with spin–orbit coupling, 4.24, but HSE06 can overstate the gaps of such compounds, so either may be the nearer."], "on_the_method": {"known_error": "We have no test on bands as narrow as its holes', whose masses depend strongly on the functional, and whose real carriers often hop as small polarons."}}, "run_times": {"this_property": ["r²SCAN single point with band energies, 2 runs (18 atoms, 75 k-points): 20 s (bands at 11 k-points) and 52 s (bands at 40 k-points) on 4 vCPUs (Intel Xeon).", "r²SCAN single point with band energies, 4 runs (18 atoms, 75 k-points): from 21 s (bands at 95 k-points) to 59 s (bands at 320 k-points) on 16 vCPUs (Intel Xeon), summing to 2.6 min.", "BoltzTraP2, band interpolation and Boltzmann transport (18 atoms, 10 bands, 268 irreducible k-points): 15 s on 4 vCPUs (AMD EPYC).", "Together these used 47 vCPU-minutes."]}}